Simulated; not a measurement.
{"title": "Selective deposition: the packing of a layer of acetone on bare Cu(111)", "series": [{"series": "Selective deposition: a layer of acetone on each surface", "what_changes": "the surface"}, {"series": "Selective deposition: a layer of each inhibitor on bare Cu(111)", "what_changes": "the inhibitor"}], "layer": "a layer of C₃H₅O from acetone, held by C–Cu and O–Cu bonds", "equation": "acetone → C₃H₅O* + ½ H₂", "notation": "A star marks what is bound to the surface.", "method": {"slab": "The slab was cut from the bulk crystal, with 4 atomic layers. The lowest 2 are held at the bulk's places. Its pattern was then repeated in a wider cell. For this record DFT relaxed all but the 54 held atoms of the slab's 108 (Cu₁₀₈), in a periodic cell of 13.08 by 13.08 Å at 120° (1.48 nm²) that is 22.5 Å high.", "dft": "Plane-wave PAW DFT, with a cutoff of 540 eV (around which the plane waves fade out), a 2×2 mesh of k-points shifted from Γ by 0.5 and 0.5 of a step, Gaussian smearing of 0.2 eV and a dipole correction. Each gas is one molecule in a box, at the same cutoff. Structures were converged on r²SCAN+rVV10's own forces, nearly always to 0.04 eV/Å, and to 0.1 unless a doubt says otherwise, by our optimiser, in which a learned potential only chooses the next point. Each energy is then a single point with a search for lower electronic states, magnetic ones included. The values in optB88-vdW, rev-vdW-DF2 and RPBE are such single points on r²SCAN+rVV10's structures, and not those methods' own minima or saddles. RPBE has no dispersion term, so can put a state that dispersion binds, as it does a large adsorbed molecule, far too high.", "form": "Its form is the product of a first reaction on the clean face: scission of one of its C–H bonds. The hydrogen that it leaves on the face is taken to go as H₂, with no barrier calculated. The fragment may well go on to lose more, which this layer leaves out.", "search": "Molecules were added one at a time, from 789 starts in all, which the potential PET-MAD (PET-MAD-S 1.6, learned from r²SCAN without spin), with D3(BJ) added, relaxed and ranked. The molecules could change their sites, and evenly spaced starts were tried too. The best were also annealed from 450 K with a second learned potential. At each listed coverage DFT took a few steps from the best few of each search, and relaxed the lowest. A lower packing may exist."}, "known_errors": ["This method's transition states missed our check against measurements: r²SCAN+rVV10 put 18 of 19, mostly of small molecules on silicon and metals, lower against the gas than experiments do, and was off by 0.38 eV on average (76% of their mean size, or 3.7 decades in a rate at 250 °C), and rev-vdW-DF2 by 0.30 eV (59%). A second check judged r²SCAN+rVV10's mean errors by pass marks that we fixed beforehand. Its measurements are mostly of small molecules, and its desorptions mostly of weakly bound ones, near 200 K. The 55 free-energy barriers to desorption from metals were 22% off, mostly too high, which passes, but is no better than guessing one value for all (rev-vdW-DF2 was 30% off, mostly too low, and misses). Without Au and Ag r²SCAN+rVV10's error is 32%, which would miss. The 31 on bare oxides and graphite were 18% off, which passes (rev-vdW-DF2 was 29% off, and misses). The 20 prefactors of desorption were 1.5 decades off, mostly too high, which only just passes, but is no better than guessing one value for all. The 16 free-energy barriers to a first reaction on metals were 26% off, mostly too low, which misses (rev-vdW-DF2 was 26% off, mostly too low, and misses). The 14 free-energy barriers to a layer's decomposition on metals were 51% off, mostly too high, which misses, and is no better than guessing one value for all (rev-vdW-DF2 was 50% off, and misses). The worst was four times too high, in a perfect layer that left its fragments no free site, and 3 more layers gave no value. The 10 chances that a precursor reacts at a collision were 4.2 decades off, too high in 8, which misses, and is no better than guessing one value for all (rev-vdW-DF2 was 4.0 decades off, too high in 8, and misses). About half of those references are our estimates from the dose that saturates a face, whereas the calculation is for its best site. The 12 chances that H₂ or CH₄ reacts at a collision with a metal were 1.6 decades off, too high in 12, which passes (rev-vdW-DF2 was 1.0 decades off, too high in 10, and passes). The 43 full layers' densities were 27% off, which misses. On metals the outcome was right for 42 of 43 molecules that react on heating, and 18 of 27 that leave whole, which misses. Another 5 of its slowest cases hadn't ended. No rate was checked for a precursor of Mo, Ru or Hf, on a native oxide, or for any precursor on a layer.", "Of 30 random early layers that were searched again, twice as hard and from another seed, 28 (nine on conductors) were compared in r²SCAN+rVV10, as the other two had since been given another form. The full layer's count changed in 10 (36%), by one molecule in seven and by two in three, so its density is rough. At the same coverage the mean energy of adding moved by 0.05 eV on average (4% of its mean size), either way. The first molecule's moved by over 0.1 eV in five, and by 0.69 eV (32%) at most.", "Every molecule takes one form, that of the first on the clean face, and counts only if it lies about as close to the face as that. Later reactions, such as further bonds to the face or cross-links, are left out, as are the barriers to adding each molecule. The cell holds a whole number of molecules, so the density comes in steps of 0.67 per nm². A real layer has disorder and gaps that so small a cell can't show.", "Energies are electronic ones, extrapolated to no smearing, with no zero-point, thermal or entropy terms and no spin–orbit coupling. They hold for this slab and coverage, and the slab's size wasn't varied for this case.", "These are calculated steps on ideal slabs, and no forecast of whether or where a film grows, even where the methods agree. A rule that we built on such steps called 22 of 50 published cases of selective deposition rightly (44%), where always saying “no selectivity” gets 25."], "coverages": {"about": "An energy of adding is the equation's, for each molecule that was added since the row before, and is negative where that is favourable. Heights are those of each molecule's top atom above the clean face's four highest heavy atoms. The hidden share and the widest opening (a circle's diameter) are of the molecules' van der Waals spheres, seen from straight above. The spacing is the mean distance to the nearest molecule's foot. Charges are Bader's, for each molecule's largest fragment. All but the energies are r²SCAN+rVV10's.", "in_order": [{"molecules": 0, "per_nm2": 0.0, "dipole_e_Å": 0.01, "work_function_eV": 4.95}, {"molecules": 1, "per_nm2": 0.7, "energy_of_adding_eV": {"r²SCAN+rVV10": -0.28, "rev-vdW-DF2": 0.11, "optB88-vdW": 0.1, "RPBE": 1.27}, "bonds_to_the_face": {"C–Cu": {"for_each_molecule": 2.0, "mean_Å": 2.25}, "O–Cu": {"for_each_molecule": 2.0, "mean_Å": 2.09}}, "heights_Å": [4.0], "spacing_Å": 13.1, "hidden_share": 0.17, "widest_opening_Å": 9.1, "charge_e": -0.54, "dipole_e_Å": 0.43, "work_function_eV": 4.44}, {"molecules": 2, "per_nm2": 1.3, "bonds_to_the_face": {"C–Cu": {"for_each_molecule": 2.0, "mean_Å": 2.26}, "O–Cu": {"for_each_molecule": 2.0, "mean_Å": 2.11}}, "heights_Å": [4.0, 4.0], "spacing_Å": 5.4, "hidden_share": 0.33, "widest_opening_Å": 7.4, "charge_e": -0.55, "dipole_e_Å": 0.75, "work_function_eV": 4.06}, {"molecules": 3, "per_nm2": 2.0, "bonds_to_the_face": {"C–Cu": {"for_each_molecule": 2.0, "mean_Å": 2.27}, "O–Cu": {"for_each_molecule": 2.0, "mean_Å": 2.14}}, "heights_Å": [4.1, 4.1, 4.1], "spacing_Å": 5.6, "hidden_share": 0.5, "widest_opening_Å": 6.0, "charge_e": -0.56, "dipole_e_Å": 1.01, "work_function_eV": 3.73}, {"molecules": 4, "per_nm2": 2.7, "bonds_to_the_face": {"C–Cu": {"for_each_molecule": 2.0, "mean_Å": 2.27}, "O–Cu": {"for_each_molecule": 1.5, "mean_Å": 2.1}}, "heights_Å": [4.0, 4.1, 4.2, 4.3], "spacing_Å": 4.9, "hidden_share": 0.66, "widest_opening_Å": 3.3, "charge_e": -0.54, "dipole_e_Å": 1.13, "work_function_eV": 3.57}, {"molecules": 5, "per_nm2": 3.4, "bonds_to_the_face": {"C–Cu": {"for_each_molecule": 1.6, "mean_Å": 2.22}, "O–Cu": {"for_each_molecule": 1.2, "mean_Å": 2.05}}, "heights_Å": [4.0, 4.0, 4.2, 4.3, 4.3], "spacing_Å": 4.0, "hidden_share": 0.8, "widest_opening_Å": 2.8, "charge_e": -0.53, "dipole_e_Å": 1.07, "work_function_eV": 3.65}, {"molecules": 6, "per_nm2": 4.0, "bonds_to_the_face": {"C–Cu": {"for_each_molecule": 1.5, "mean_Å": 2.21}, "O–Cu": {"for_each_molecule": 1.0, "mean_Å": 2.04}}, "heights_Å": [4.2, 4.2, 4.3, 4.3, 4.4, 4.6], "spacing_Å": 4.5, "hidden_share": 0.89, "widest_opening_Å": 2.6, "charge_e": -0.52, "dipole_e_Å": 1.25, "work_function_eV": 3.43}, {"molecules": 7, "per_nm2": 4.7, "is": "the full layer", "bonds_to_the_face": {"C–Cu": {"for_each_molecule": 1.7, "mean_Å": 2.21}, "O–Cu": {"for_each_molecule": 1.0, "mean_Å": 2.08}}, "heights_Å": [4.3, 4.3, 4.4, 4.4, 4.5, 4.5, 4.8], "spacing_Å": 4.2, "hidden_share": 0.97, "widest_opening_Å": 0.9, "charge_e": -0.52, "dipole_e_Å": 1.46, "work_function_eV": 3.16}, {"molecules": 8, "per_nm2": 5.4, "is": "one more than the full layer", "bonds_to_the_face": {"C–Cu": {"for_each_molecule": 1.4, "mean_Å": 2.17}, "O–Cu": {"for_each_molecule": 1.0, "mean_Å": 2.07}}, "heights_Å": [4.4, 4.5, 4.7, 4.7, 4.7, 4.7, 4.7, 4.7], "spacing_Å": 3.8, "hidden_share": 0.98, "widest_opening_Å": 1.2, "charge_e": -0.49, "dipole_e_Å": 1.62, "work_function_eV": 2.95}]}, "full_layer": {"criterion": "By our own criterion the layer is full once further molecules would each gain over 0.5 eV less than the first, on average. That is the least limit that we use.", "molecules": 7, "per_nm2": 4.7, "count_by_each_method_among_the_listed_coverages": {"r²SCAN+rVV10": 7, "rev-vdW-DF2": 7, "optB88-vdW": 7, "RPBE": 7}}, "values": [{"quantity": "the energy of adding the first molecule", "eV": {"r²SCAN+rVV10": -0.28, "rev-vdW-DF2": 0.11, "optB88-vdW": 0.1, "RPBE": 1.27}, "agreement": "The slab's 3 methods with dispersion disagree on the sign, and span 0.39 eV, or 139% of r²SCAN+rVV10's value. RPBE, without dispersion, has the opposite sign to r²SCAN+rVV10."}, {"quantity": "the mean energy of adding a molecule, up to the full layer", "eV": {"r²SCAN+rVV10": -0.2, "rev-vdW-DF2": 0.1, "optB88-vdW": 0.03, "RPBE": 1.31}, "agreement": "The slab's 3 methods with dispersion disagree on the sign, and span 0.30 eV, or 150% of r²SCAN+rVV10's value. RPBE, without dispersion, has the opposite sign to r²SCAN+rVV10."}], "notes": ["On a 3×3 mesh of k-points, r²SCAN+rVV10 moves the first molecule's energy by -0.01 eV (4%).", "On a 3×3 mesh of k-points, r²SCAN+rVV10 moves the full layer's mean energy by -0.01 eV (6%)."], "structure": {"about": "The full layer as r²SCAN+rVV10 relaxed it, in Å, without the hydrogens on carbon. The vacuum lies along +z.", "cell_in_the_plane": [[13.08, 0.0], [-6.54, 11.33]], "molecules": ["C 8.37 2.84 13.98; C 7.36 3.62 14.63; C 6.64 3.02 15.81; O 7.09 4.80 14.28", "C 7.38 8.13 14.26; C 6.06 8.00 14.78; C 5.84 7.19 16.03; O 5.05 8.55 14.26", "C 1.98 9.16 14.01; C 0.93 9.90 14.66; C 0.16 9.28 15.78; O 0.63 11.07 14.29", "C 3.89 -0.94 13.96; C 3.80 0.36 14.56; C 2.89 0.59 15.72; O 4.53 1.32 14.17", "C -0.65 5.39 14.13; C -1.80 6.11 14.53; C -2.81 5.49 15.44; O -2.01 7.32 14.16", "C -0.26 0.45 14.05; C -1.43 1.08 14.57; C -2.28 0.36 15.57; O -1.74 2.27 14.24", "C 4.08 4.54 13.95; C 2.80 4.20 14.48; C 2.28 5.00 15.64; O 2.14 3.20 14.07"], "atoms_of_the_face_that_they_are_bonded_to": "Cu -1.44 5.02 12.20; Cu -1.47 2.54 12.20; Cu 2.95 5.08 12.16; Cu 0.69 1.17 12.11; Cu 2.82 2.46 12.17; Cu 5.05 3.81 12.08; Cu 7.26 5.09 12.23; Cu 2.90 -0.10 12.18; Cu 5.08 1.30 12.20; Cu 7.30 2.52 12.18; Cu 9.41 3.77 12.10; Cu -1.47 10.07 12.08; Cu 7.26 0.02 12.23; Cu -1.45 7.59 12.18; Cu 0.78 8.77 12.22; Cu 2.89 10.06 12.11; Cu 11.65 -0.03 12.22; Cu 5.05 8.78 12.21; Cu 7.30 7.56 12.25"}, "notes_on_the_results": {"doubts": ["At 200 °C, with the inhibitor at 100 Pa and what it gives off at 0.1 Pa, this layer's free energy is about 2.3 eV a cell above that of the clean face, by r²SCAN+rVV10 and a lone molecule's thermal terms. So it would fill only with more of the inhibitor, or less of that gas."]}, "run_times": ["search for a layer's packing with the learned potential PET-MAD and D3(BJ), 10 runs (117 to 198 atoms): 384 to 1,143 s each on 32 vCPUs (AMD EPYC).", "r²SCAN+rVV10 relaxation, with the learned potential PET-MAD choosing the steps, 3 runs (108 to 162 atoms): 71 to 591 s each on 16 vCPUs (AMD EPYC, Intel Xeon).", "r²SCAN+rVV10 single point, with a search for lower electronic states, 12 runs (108 to 189 atoms): 728 to 4,002 s each on 16 vCPUs (AMD EPYC, Intel Xeon).", "anneals by molecular dynamics, and relaxations with a learned potential, and not DFT, 9 runs (117 to 189 atoms): 131 to 173 s each on one shared H100.", "r²SCAN+rVV10 start of a relaxation, with the learned potential PET-MAD choosing the steps, 45 runs (117 to 189 atoms): 135 to 895 s each on 16 vCPUs (AMD EPYC, Intel Xeon).", "r²SCAN+rVV10 relaxation of a molecule in the DFT code, with the learned potential PET-MAD choosing the steps, 2 runs (2 to 10 atoms): 11 to 42 s each on 8 vCPUs (AMD EPYC, Intel Xeon).", "r²SCAN+rVV10 single point of a molecule in the DFT code, with a search for lower electronic states, 2 runs (2 to 10 atoms): 20 to 46 s each on 8 vCPUs (AMD EPYC, Intel Xeon).", "search for a layer's weakest molecule with the learned potential PET-MAD and D3(BJ) (171 atoms): 154 s on 16 vCPUs (AMD EPYC).", "rev-vdW-DF2 single point, with a search for lower electronic states, 10 runs (108 to 180 atoms): 444 to 1,828 s each on 16 vCPUs (AMD EPYC, Intel Xeon).", "optB88-vdW single point, with a search for lower electronic states, 10 runs (108 to 180 atoms): 394 to 1,551 s each on 16 vCPUs (AMD EPYC, Intel Xeon).", "RPBE single point, with a search for lower electronic states, 10 runs (108 to 180 atoms): 411 to 1,676 s each on 16 vCPUs (AMD EPYC, Intel Xeon).", "rev-vdW-DF2 single point of a molecule in the DFT code, with a search for lower electronic states, 2 runs (2 to 10 atoms): 18 to 22 s each on 8 vCPUs (AMD EPYC, Intel Xeon).", "optB88-vdW single point of a molecule in the DFT code, with a search for lower electronic states, 2 runs (2 to 10 atoms): 16 to 22 s each on 8 vCPUs (AMD EPYC, Intel Xeon).", "RPBE single point of a molecule in the DFT code, with a search for lower electronic states, 2 runs (2 to 10 atoms): 9 to 12 s each on 8 vCPUs (AMD EPYC, Intel Xeon).", "r²SCAN+rVV10 single point, with a search for lower electronic states, 3 runs (108 to 171 atoms): 727 to 890 s each on 32 vCPUs (AMD EPYC, Intel Xeon)."]}